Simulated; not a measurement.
{"material": "amorphous In₁₈Te₇₀Se₁₂", "nominal_atomic_percent": {"In": 18.0, "Se": 12.0, "Te": 70.0}, "how_its_cells_were_made": "A learned potential (a NEP) cooled 6 melts of about 100 atoms (starting temperature 1200 K) at 0.7 K/ps, under 0.3 GPa, and another, PET-MAD, annealed them. VASP, in r²SCAN+rVV10 without spin, then relaxed each glass's atoms and volume at 0 K. The melts were cooled under a load, which was chosen to bring six trial glasses near their measured densities. So fast a quench leaves more disorder than a real glass has, and the composition may really crystallise or unmix.", "cell": "Number 1 of 6. One cell's values scatter about the glass's.", "atoms_in_the_cell": {"In": 18, "Se": 12, "Te": 70}, "structure": {"method": "A learned potential's quench, last relaxed in r²SCAN+rVV10 by our DFT code.", "cubic_cell_side_angstrom": 15.202, "positions_angstrom": {"In": [[3.6, 4.3, 3.74], [3.18, 11.15, 10.05], [13.13, 14.96, 6.92], [5.51, 2.65, 0.92], [12.61, 3.34, 13.42], [5.66, 14.23, 2.89], [12.38, 1.38, 10.28], [13.31, 8.82, 14.99], [2.03, 13.37, 3.47], [6.3, 10.62, 8.12], [9.85, 3.84, 10.48], [6.67, 11.19, 11.61], [9.89, 11.1, 14.71], [13.74, 4.53, 9.63], [5.62, 3.89, 11.09], [2.0, 14.97, 7.77], [5.19, 8.0, 10.51], [14.54, 13.22, 10.18]], "Se": [[12.2, 14.18, 9.34], [10.66, 1.96, 12.22], [7.63, 9.3, 9.93], [5.4, 12.64, 9.58], [3.64, 13.54, 1.43], [11.64, 3.29, 8.56], [14.38, 2.63, 11.42], [6.2, 1.57, 3.15], [1.54, 3.34, 2.53], [0.76, 14.83, 11.65], [11.09, 9.01, 13.73], [4.29, 9.9, 12.14]], "Te": [[4.88, 5.33, 1.34], [9.63, 13.14, 5.88], [0.86, 9.07, 13.89], [0.42, 5.61, 7.86], [15.04, 1.5, 7.86], [8.63, 13.77, 14.02], [11.48, 9.29, 5.34], [5.65, 11.23, 0.39], [2.47, 13.08, 12.37], [3.24, 5.81, 13.54], [13.54, 11.02, 11.74], [7.51, 14.76, 7.62], [8.39, 13.94, 2.11], [5.67, 1.39, 12.49], [9.13, 11.25, 2.28], [3.95, 9.01, 8.08], [11.07, 0.51, 5.12], [5.84, 13.33, 13.76], [9.12, 12.87, 11.36], [7.57, 7.83, 3.84], [10.74, 7.86, 3.03], [3.19, 3.45, 9.61], [13.29, 7.07, 2.09], [0.81, 11.86, 14.43], [11.37, 10.15, 10.28], [3.47, 1.51, 14.35], [1.67, 7.17, 2.66], [4.4, 10.04, 3.67], [9.46, 5.67, 6.94], [11.11, 4.65, 0.32], [12.61, 10.96, 7.9], [13.71, 11.28, 1.28], [12.64, 6.71, 11.12], [2.03, 10.88, 4.82], [2.94, 6.64, 5.16], [6.68, 6.19, 12.19], [0.34, 9.02, 10.92], [7.52, 11.06, 5.67], [4.6, 5.12, 7.51], [5.26, 3.15, 5.7], [0.34, 0.04, 0.3], [9.65, 2.69, 1.61], [14.13, 4.85, 5.61], [5.35, 13.28, 5.52], [12.31, 12.96, 14.71], [11.95, 7.21, 7.39], [13.57, 1.95, 0.57], [1.2, 12.28, 8.27], [3.14, 0.08, 5.21], [11.27, 0.17, 0.81], [14.02, 12.72, 5.49], [7.71, 2.26, 14.46], [14.48, 8.8, 7.94], [9.91, 4.29, 4.47], [7.19, 7.21, 6.52], [1.67, 3.61, 13.85], [7.52, 3.07, 9.2], [2.52, 6.53, 10.88], [9.76, 6.37, 11.53], [8.23, 0.32, 10.3], [8.8, 1.68, 6.2], [4.11, 0.83, 9.27], [0.41, 2.68, 4.75], [7.6, 5.21, 2.95], [7.43, 9.61, 14.12], [14.72, 14.38, 2.91], [14.93, 8.99, 3.53], [3.37, 9.08, 1.33], [11.48, 12.06, 3.9], [13.91, 5.94, 13.5]]}}, "density": {"method": "The volume that VASP's r²SCAN+rVV10 gave after the learned potential's quench.", "known_error": "It was about 4% under the measured density in 32 chalcogenide glasses and films.", "g_per_cm3": 5.65}, "thermal_conductivity": {"method": "Calculated by the harmonic theory of Allen and Feldman, in r²SCAN+rVV10 without spin, by our plane-wave PAW DFT code. That relaxed the cell's atoms again at its volume, to 0.003 eV/Å, and found its force constants by perturbation theory, at 300 eV and Γ. They were interpolated to 4×4×4 wavevectors, with the long-ranged forces of the Born charges. A mode's diffusivity sums its couplings to the others by the heat flux, and we gave that sum's delta function a Gaussian's standard deviation of 0.28 meV, which is four spacings of the lower half of the modes. The modes have Bose–Einstein statistics, and the structure is frozen at every temperature. Anharmonicity, the long free paths of sound waves, any electrons' heat and a film's interfaces are left out.", "known_error": "It usually reads low, and it failed its check on changes. For about 35 chalcogenide glasses and films at room temperature, it gave a median of about 0.75 of the measured value, and 0.6 to 1.15 for eight in ten. Most bulk selenides read about 0.7, as did Ge₂Sb₂Te₅, the best-measured film, while one laboratory's films and two Te-rich glasses mostly read high. It followed the changes among bulk Ge–Ga–Se glasses, but among like tellurides it did worse than assuming none. Other temperatures are unchecked, and many such glasses soften or crystallise below 600 K.", "cautions": ["Some of these results are doubtful; see the notes after them."], "at_300_k_w_per_m_k": 0.136, "along_x_y_and_z_at_300_k_w_per_m_k": [0.138, 0.129, 0.142], "by_temperature_w_per_m_k": {"100 K": 0.128, "150 K": 0.133, "200 K": 0.135, "250 K": 0.136, "300 K": 0.136, "400 K": 0.137, "500 K": 0.137, "600 K": 0.137}, "notes_on_the_results": {"cautions": ["In this cell, some interpolated modes away from Γ are imaginary, and are left out."]}}, "dielectric_response": {"method": "Perturbation theory in r²SCAN+rVV10 by our DFT code, on one shifted k-point, with the ions' part from the harmonic modes at Γ. One soft mode can dominate that part in a cell.", "known_error": "These weren't checked against measurements, and defect levels in a quenched cell's gap can inflate them. In 99 chalcogenide cells the electronic constant was a median 6% above that of a method in VASP, and the static one 9%. In this cell, the program warned that the k-points may be too few for this response.", "electronic_dielectric_constant": 15.9, "static_dielectric_constant": 45.2, "mean_born_charges_e": {"In": 3.09, "Se": -2.37, "Te": -0.39}}, "run_times": ["r²SCAN+rVV10 relaxation, perturbation theory with a field and Allen–Feldman sums in our DFT code (100 atoms): 3,304 s on 16 vCPUs (AMD EPYC)."]}